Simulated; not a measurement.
{"material": "amorphous SiO₂/largely crystalline HfO₂ with an oxide layer of 50% Be and 50% V, at 10.9×10¹⁴ cations/cm²", "family": "thinner and thicker dipole layers between amorphous silica and largely crystalline hafnia", "design": {"dopant": "V", "codopant": "Be", "share": 50, "cations": 12}, "added_cations_1e14_per_cm2": {"Be": 5.44, "V": 5.44}, "method": "Learned potentials made this structure. NEP89 quenched the two films, and PET-MAD relaxed them, and then, with every mass set to 25 u, melted the middle of the stack at 5000 K, held it at 3200 K for 4.5 ps, cooled it to 1400 K in 9 ps and then to 100 K, and relaxed it. r²SCAN at 500 eV (PAW, Γ point, dipole correction) then relaxed it for up to 12 steps, towards 0.12 eV/Å. Atoms tagged 0 stayed where the potentials put them, and those tagged 2 moved as one body. The undoped stacks' and crystalline oxides' values were calculated beforehand in the DFT code, with the same PAW files. A threshold shift is the vacuum step of a blank, which is the same stack with a layer of HfO₂, less this stack's. The blank's layer has as many cations as this one. What HSE06 adds to the blank is taken from a blank with eight. No cell was tested for whether bonds still join the silica to the hafnia.", "check_against_measurements": "At this dose the method failed its check. With La, Al and Y, mean shifts from the blank were 0.37 V off, where predicting no shift gives 0.29, though the three came out in the measured order. From the stack with no layer, which wasn't the check's zero, they were 0.20 V off. The measured values were interpolated or scaled from other doses, and the other elements and quantities are unchecked at this one. No measured shift was compared for Be. No measured shift was compared for V.", "limits": "There is no silicon channel, gate metal or fixed charge, and the layer was put at the interface by hand. The potentials have no explicit long-range electrostatics. PET-MAD's energies favour large dipoles more than r²SCAN's do, so it probably exaggerates differences between layers. The slab's free faces can set its gap. The melt's height is fixed by an assumed volume for each oxide, which the added thickness mostly repeats.", "note": "This is one small glass. Its step scatters from glass to glass by 0.6 to 1.2 V, depending on the layer, so only the mean of many is a prediction. A state's shares are as the DFT code divides it among the atoms, and another division would give other shares.", "zero_of_the_shifts": "The blank only adds HfO₂ to HfO₂, which should shift nothing, yet its vacuum step lies 0.41 ± 0.05 V from that of the stack with no layer, for an unknown cause. So the zero of these shifts is unsure by about that much, and those from the blank were mostly more negative than the measured ones. This layer's mean shift is negative from the blank and positive from the stack with no layer, so the calculation doesn't show which way it moves a threshold.", "threshold_shift_of_all_cells_V": {"mean": -0.042, "standard_error": 0.078, "cells": 124, "mean_from_the_stack_with_no_layer": 0.357}, "r2SCAN": {"vacuum_step_hafnia_less_silica_eV": -1.11, "slab_gap_eV": 1.125, "highest_filled_state_shares": {"Si": 0.0, "O": 0.93, "Hf": 0.06, "Be": 0.0, "V": 0.0}, "lowest_empty_state_shares": {"Si": 0.01, "O": 0.22, "Hf": 0.0, "Be": 0.01, "V": 0.76}, "threshold_shift_V": -0.239, "largest_force_left_eV_per_angstrom": 0.069, "dopants": {"Be": {"effective_coordination_number": 3.06, "oxygen_bond_angstrom": 1.575, "share_of_its_oxygens_on_Si": 0.53, "share_of_its_oxygens_on_Hf": 0.47}, "V": {"effective_coordination_number": 4.01, "oxygen_bond_angstrom": 1.742, "share_of_its_oxygens_on_Si": 0.2, "share_of_its_oxygens_on_Hf": 0.68}}, "Si_O_Si_bridges": 43, "oxygens_on_one_Si": 11, "O_O_bonds": 0}, "structure_from_the_learned_potentials": {"cell_angstrom": [10.5, 10.5, 30.0], "elements": "Si O Si Si Si O O O O Si O O Si O O O O O Si O O Si O O Si Si O Si O Si O O O O Si O O Si O Si O O O Si Si O Si Si Si O Si O O O Si O O O O O O O O Si O O O O O Si O O O Hf Hf Hf Hf Hf Hf O Hf O Hf O O O O O Hf Hf O O O O Hf O O O Hf O O O O O Hf O O O O Hf Hf Hf Hf O O O O O O O O Hf O Hf O O O Hf O O O O Hf O O O O Hf O Hf O O Hf O O O O O Be O Be V O Be O O V O O O Be O V O O V V O O Be Be O O O O O V", "tags": "111101100011101111100011001001100010010001111001001111000110010000110111121221211111212122211222211112121211212212112211112112211122112222221222111111111111111111111111111111111", "positions_angstrom": [[0.12, 8.104, 11.249], [0.328, 9.728, 11.23], [6.163, 7.521, 11.888], [2.474, 7.666, 9.583], [8.864, 7.868, 6.47], [10.24, 1.698, 11.883], [1.463, 7.245, 10.844], [5.533, 2.681, 6.808], [7.373, 4.471, 6.168], [2.384, 2.802, 9.023], [3.441, 10.056, 12.665], [9.377, 3.78, 10.368], [4.464, 4.814, 12.08], [10.433, 10.126, 8.699], [5.112, 10.359, 10.698], [8.827, 0.935, 9.99], [7.877, 5.776, 9.706], [3.379, 1.753, 9.785], [8.036, 7.363, 9.532], [9.747, 3.645, 5.519], [7.304, 3.575, 8.612], [9.928, 2.061, 5.899], [5.661, 5.913, 12.572], [1.416, 0.488, 13.917], [4.35, 5.27, 8.928], [6.373, 3.944, 7.318], [2.989, 9.12, 10.068], [0.784, 9.171, 7.686], [3.167, 4.187, 8.808], [1.586, 4.647, 13.581], [0.968, 5.96, 14.186], [6.188, 0.344, 5.789], [8.029, 0.079, 7.634], [1.421, 7.861, 8.372], [0.097, 3.129, 11.2], [2.064, 2.247, 7.56], [4.922, 0.519, 8.142], [6.257, 2.636, 11.874], [10.311, 8.581, 6.55], [8.949, 4.845, 6.3], [3.718, 6.763, 9.007], [3.432, 10.199, 15.399], [7.742, 6.825, 12.424], [8.561, 4.432, 9.172], [4.867, 1.12, 9.69], [1.906, 10.106, 7.003], [2.13, 1.106, 6.427], [9.62, 0.328, 11.302], [5.07, 1.144, 6.642], [5.334, 5.141, 7.659], [3.992, 9.369, 11.321], [4.575, 7.908, 11.678], [5.912, 2.206, 10.291], [9.422, 7.804, 10.224], [7.746, 10.481, 6.029], [3.649, 1.097, 5.843], [9.071, 6.394, 5.795], [4.776, 5.012, 10.48], [7.311, 3.86, 12.052], [9.815, 1.931, 7.528], [0.899, 1.515, 5.428], [4.869, 3.304, 12.464], [9.45, 4.824, 7.858], [9.256, 0.728, 8.467], [8.181, 7.773, 7.955], [7.981, 8.925, 5.589], [3.032, 5.001, 12.819], [6.623, 1.301, 12.66], [8.751, 1.072, 5.312], [2.612, 9.836, 14.041], [6.722, 7.872, 10.34], [1.147, 2.933, 9.997], [1.465, 3.004, 17.362], [7.164, 9.16, 24.259], [4.14, 0.448, 17.06], [8.914, 6.576, 23.16], [5.411, 1.325, 23.158], [3.807, 5.25, 20.554], [5.412, 6.574, 23.162], [0.272, 6.275, 18.812], [7.109, 5.156, 20.57], [8.864, 9.074, 20.754], [10.314, 2.936, 16.221], [5.07, 9.055, 20.706], [1.91, 10.455, 24.629], [0.114, 0.922, 18.906], [0.167, 5.168, 22.681], [3.517, 6.489, 18.871], [0.163, 9.163, 24.26], [1.912, 6.575, 23.165], [0.159, 10.417, 22.676], [1.853, 1.158, 20.999], [5.244, 3.843, 20.926], [3.66, 10.412, 22.674], [0.163, 3.911, 24.262], [7.163, 2.438, 22.87], [1.91, 2.761, 24.686], [5.518, 6.348, 20.993], [6.949, 9.675, 20.573], [3.297, 9.546, 18.414], [10.265, 3.385, 19.896], [8.914, 8.012, 24.687], [2.477, 7.416, 16.809], [5.412, 10.453, 24.631], [5.718, 2.422, 19.616], [0.163, 7.693, 22.87], [6.123, 4.148, 15.866], [7.576, 3.23, 20.031], [8.91, 10.454, 24.635], [3.593, 10.312, 20.473], [8.914, 1.325, 23.16], [3.663, 9.161, 24.258], [10.458, 10.17, 20.561], [1.912, 8.015, 24.688], [5.379, 1.045, 21.021], [2.213, 4.028, 20.158], [7.164, 10.411, 22.674], [3.662, 7.687, 22.873], [1.967, 6.403, 21.008], [9.617, 4.729, 16.632], [1.861, 9.104, 20.587], [6.998, 8.324, 17.059], [0.162, 2.445, 22.867], [1.577, 2.32, 19.326], [0.29, 0.641, 16.39], [7.163, 7.688, 22.871], [8.909, 5.203, 24.632], [1.88, 8.029, 18.89], [9.097, 1.247, 21.068], [3.638, 1.504, 19.012], [5.412, 2.761, 24.684], [3.658, 5.16, 22.678], [0.341, 5.192, 20.582], [7.92, 5.586, 18.663], [7.16, 5.162, 22.676], [3.661, 2.438, 22.871], [5.41, 5.202, 24.634], [3.661, 3.91, 24.262], [8.914, 2.762, 24.688], [1.91, 1.327, 23.156], [5.11, 4.217, 18.496], [5.413, 8.012, 24.685], [7.162, 3.909, 24.26], [1.912, 5.204, 24.641], [8.876, 7.356, 16.998], [10.148, 7.738, 12.786], [1.926, 8.421, 14.098], [8.521, 10.034, 17.226], [2.526, 3.433, 16.157], [3.512, 4.814, 16.479], [6.97, 10.397, 12.37], [3.768, 6.461, 17.136], [6.578, 8.877, 12.838], [10.314, 10.355, 17.739], [8.512, 2.137, 17.104], [0.654, 4.043, 12.384], [8.343, 8.32, 13.418], [0.293, 9.048, 18.448], [5.789, 1.951, 17.497], [7.776, 7.883, 14.87], [7.155, 5.294, 12.419], [6.93, 8.444, 18.928], [10.399, 0.474, 14.713], [1.54, 3.584, 14.886], [9.45, 9.629, 14.416], [9.298, 5.974, 17.792], [5.02, 3.584, 16.842], [8.943, 5.924, 21.057], [5.281, 7.198, 16.748], [8.98, 2.54, 20.249], [0.904, 7.386, 13.801], [6.052, 10.152, 16.738], [7.167, 0.736, 19.174], [3.733, 2.366, 16.228], [8.48, 10.028, 12.138], [9.66, 1.993, 14.532], [7.471, 0.854, 17.464]]}, "structure_after_r2SCAN": {"cell_angstrom": [10.5, 10.5, 30.0], "elements": "Si O Si Si Si O O O O Si O O Si O O O O O Si O O Si O O Si Si O Si O Si O O O O Si O O Si O Si O O O Si Si O Si Si Si O Si O O O Si O O O O O O O O Si O O O O O Si O O O Hf Hf Hf Hf Hf Hf O Hf O Hf O O O O O Hf Hf O O O O Hf O O O Hf O O O O O Hf O O O O Hf Hf Hf Hf O O O O O O O O Hf O Hf O O O Hf O O O O Hf O O O O Hf O Hf O O Hf O O O O O Be O Be V O Be O O V O O O Be O V O O V V O O Be Be O O O O O V", "tags": "111101100011101111100011001001100010010001111001001111000110010000110111121221211111212122211222211112121211212212112211112112211122112222221222111111111111111111111111111111111", "positions_angstrom": [[0.163, 8.189, 11.203], [0.347, 9.816, 11.194], [6.254, 7.552, 11.887], [2.503, 7.694, 9.562], [8.864, 7.868, 6.47], [10.211, 1.753, 11.915], [1.515, 7.337, 10.859], [5.533, 2.681, 6.808], [7.373, 4.471, 6.168], [2.384, 2.802, 9.023], [3.511, 10.026, 12.602], [9.411, 3.821, 10.363], [4.584, 4.872, 12.012], [10.433, 10.126, 8.699], [5.201, 10.374, 10.687], [8.852, 1.033, 9.969], [7.903, 5.791, 9.722], [3.408, 1.77, 9.787], [8.08, 7.373, 9.527], [9.747, 3.645, 5.519], [7.304, 3.575, 8.612], [9.928, 2.061, 5.899], [5.765, 5.955, 12.531], [1.658, 0.816, 13.726], [4.35, 5.27, 8.928], [6.373, 3.944, 7.318], [3.069, 9.144, 10.009], [0.784, 9.171, 7.686], [3.167, 4.187, 8.808], [1.731, 4.819, 13.433], [1.143, 6.161, 14.007], [6.188, 0.344, 5.789], [8.029, 0.079, 7.634], [1.421, 7.861, 8.372], [0.12, 3.174, 11.204], [2.064, 2.247, 7.56], [4.922, 0.519, 8.142], [6.312, 2.678, 11.866], [10.311, 8.581, 6.55], [8.949, 4.845, 6.3], [3.718, 6.763, 9.007], [3.646, 10.431, 15.276], [7.831, 6.91, 12.434], [8.561, 4.439, 9.171], [4.898, 1.143, 9.683], [1.906, 10.106, 7.003], [2.13, 1.106, 6.427], [9.627, 0.398, 11.264], [5.07, 1.144, 6.642], [5.334, 5.141, 7.659], [4.072, 9.359, 11.267], [4.656, 7.91, 11.636], [5.94, 2.228, 10.288], [9.487, 7.816, 10.188], [7.746, 10.481, 6.029], [3.649, 1.097, 5.843], [9.071, 6.394, 5.795], [4.901, 5.022, 10.421], [7.374, 3.898, 12.035], [9.815, 1.931, 7.528], [0.899, 1.515, 5.428], [4.928, 3.364, 12.449], [9.45, 4.824, 7.858], [9.256, 0.728, 8.467], [8.181, 7.773, 7.955], [7.981, 8.925, 5.589], [3.131, 5.154, 12.632], [6.657, 1.334, 12.644], [8.751, 1.072, 5.312], [2.713, 10.057, 14.005], [6.794, 7.921, 10.338], [1.147, 2.878, 10.002], [1.926, 3.258, 17.185], [7.658, 9.501, 24.058], [4.558, 0.707, 16.84], [9.408, 6.917, 22.959], [5.906, 1.666, 22.956], [4.264, 5.611, 20.386], [5.906, 6.915, 22.96], [0.733, 6.585, 18.615], [7.59, 5.486, 20.364], [9.389, 9.395, 20.58], [10.721, 3.175, 16.123], [5.586, 9.418, 20.542], [2.405, 10.796, 24.427], [0.6, 1.234, 18.683], [0.661, 5.509, 22.48], [3.959, 6.742, 18.662], [0.657, 9.504, 24.058], [2.406, 6.916, 22.963], [0.654, 10.758, 22.474], [2.346, 1.484, 20.801], [5.708, 4.202, 20.61], [4.155, 10.753, 22.472], [0.657, 4.252, 24.06], [7.658, 2.778, 22.668], [2.404, 3.102, 24.484], [5.997, 6.683, 20.793], [7.476, 10.021, 20.41], [3.799, 9.828, 18.226], [10.745, 3.701, 19.7], [9.408, 8.353, 24.486], [2.998, 7.689, 16.59], [5.906, 10.794, 24.429], [6.186, 2.755, 19.346], [0.658, 8.034, 22.668], [6.515, 4.36, 15.456], [8.053, 3.559, 19.805], [9.405, 10.795, 24.433], [4.101, 10.639, 20.279], [9.408, 1.666, 22.958], [4.157, 9.502, 24.057], [10.965, 10.493, 20.363], [2.407, 8.356, 24.487], [5.844, 1.433, 20.812], [2.697, 4.36, 19.957], [7.659, 10.752, 22.473], [4.156, 8.028, 22.671], [2.434, 6.742, 20.81], [10.069, 4.993, 16.509], [2.36, 9.431, 20.376], [7.447, 8.569, 16.977], [0.656, 2.786, 22.666], [2.062, 2.646, 19.146], [0.596, 0.891, 16.145], [7.658, 8.028, 22.669], [9.404, 5.544, 24.43], [2.379, 8.347, 18.684], [9.568, 1.573, 20.852], [4.114, 1.797, 18.776], [5.907, 3.102, 24.483], [4.153, 5.501, 22.477], [0.823, 5.509, 20.386], [8.367, 5.963, 18.461], [7.654, 5.502, 22.475], [4.156, 2.779, 22.669], [5.905, 5.543, 24.432], [4.156, 4.25, 24.06], [9.408, 3.103, 24.486], [2.404, 1.668, 22.955], [5.643, 4.497, 18.112], [5.907, 8.353, 24.483], [7.657, 4.25, 24.058], [2.407, 5.545, 24.439], [9.376, 7.667, 16.766], [10.194, 7.888, 12.763], [1.802, 8.776, 14.21], [8.919, 10.285, 17.051], [2.928, 3.679, 15.953], [3.922, 5.059, 16.217], [6.9, 10.428, 12.238], [4.239, 6.673, 16.927], [6.604, 8.932, 12.83], [10.778, 10.646, 17.539], [8.906, 2.401, 16.958], [0.737, 4.125, 12.33], [8.464, 8.531, 13.3], [0.795, 9.349, 18.223], [6.231, 2.201, 17.206], [8.03, 8.16, 14.799], [7.262, 5.341, 12.422], [7.437, 8.721, 18.835], [10.603, 0.794, 14.472], [1.843, 3.808, 14.75], [9.514, 10.04, 14.125], [9.77, 6.299, 17.6], [5.465, 3.813, 16.512], [9.434, 6.243, 20.852], [5.771, 7.385, 16.607], [9.448, 2.862, 20.019], [0.974, 7.608, 13.812], [6.445, 10.354, 16.583], [7.601, 1.047, 18.972], [4.137, 2.61, 15.971], [8.421, 10.032, 11.936], [9.942, 2.35, 14.427], [7.87, 1.109, 17.259]]}, "run_times": ["melt and quench of 2 cells with the learned potential PET-MAD, 64 runs (177 atoms): 2,160 to 5,797 s each on 4 vCPUs (AMD EPYC, Intel Xeon).", "r²SCAN relaxation, 128 runs (177 atoms): 133 to 955 s each on 16 vCPUs (AMD EPYC, Intel Xeon).", "HSE06 single point, 4 runs (177 atoms): 702 to 1,275 s each on 16 vCPUs (AMD EPYC, Intel Xeon)."]}